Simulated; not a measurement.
{"formula": "FeNiIr2", "space_group": "I-4m2", "property": "optical response and colour of a metal", "method": {"name": "r²SCAN", "program": "dft", "known_error": "In our tests on 21 metals, its reflectance near 633 nm missed the measured one by 4 percentage points in the median, but by 19 to 28 in copper, TiN and AuAl₂, and in an earlier test by 38 in VN."}, "notes": ["The spectrum is that of independent particles, without local fields or spin–orbit coupling. The free electrons' damping isn't calculated, but taken as 0.1 eV. The transitions between bands are smeared by 0.1 eV, and their lifetimes, which would smooth peaks and dips, are left out.", "A reflectance is a flat surface's at normal incidence, and the colour is that of its mirror reflection in daylight. They and ε are means over polarisations. The film is free-standing and has that mean ε, and the sunlight is AM1.5G. The sphere is far smaller than the wavelength, and a value for a range is a mean over photon energy.", "These are the figures of the magnetic order that is given, and can change much with that order. The plasma energy and colour can be far off if the moments are false.", "The lowest plasmon is taken as the first energy at which ε₁ rises through zero with an ε₂ under 2, or under 5 if that zero is sharp.", "The remaining notes are on the crystal's structure and ground state.", "r²SCAN puts the magnetic metals Cr, Fe and Co too low in energy beside many of their compounds, so one that has been made can seem unstable, most of all where that element is among its competing phases.", "r²SCAN can give a metal moments that are too large, or that the real one lacks, and can choose the wrong order."], "values": {"unscreened_plasma_energy_of_free_electrons_eV": 4.0, "least_unscreened_plasma_energy_over_polarisations_eV": 3.75, "polarisation_of_plasmon_and_onset": "none, as they are those of the mean ε", "lowest_plasmon_eV": null, "interband_onset_eV": null, "reflectance_percent": {"450 nm": 69, "550 nm": 69, "633 nm": 67, "650 nm": 67}, "permittivity_at_633_nm": {"ε1": -2.1, "ε2": 47}, "interband_ε2": {"0.5 eV": 110, "0.75 eV": 71, "1 eV": 56, "1.25 eV": 52, "1.5 eV": 46, "2 eV": 46, "3 eV": 22, "5 eV": 6.6}, "plasmonic_quality_−ε1/ε2_at_633_nm": 0.04, "colour_CIELAB": {"L*": 86, "a*": -1, "b*": 0, "C*": 1}, "sunlight_absorbed_by_an_opaque_piece_percent": 32, "daylight_through_a_10_nm_film_percent": 8, "width_of_hyperbolic_range_eV": 0.0, "absorption_of_a_small_sphere_in_water_um2_per_um3": {"400 to 700 nm": 7.7, "700 to 1350 nm": 2.8}, "mean_interband_ε2_from_800_to_2500_nm": 64}, "structure": {"cell": {"a": 3.7, "c": 7.529}, "sites": [["Fe", "2a", 0, 0, 0], ["Ni", "2c", 0, 0.5, 0.25], ["Ir", "2b", 0, 0, 0.5], ["Ir", "2d", 0, 0.5, 0.75]], "relaxed_in": "r²SCAN", "starting_structure": "a calculated one from the Alexandria database"}, "ground_state": {"method": "r²SCAN", "program": "dft", "energy_above_hull_meV_per_atom": 52, "magnetic_order": "ferromagnetic"}, "notes_on_the_results": {"notes": ["The free electrons' plasma energy is 4.00 eV (4.1 across c and 3.8 along c). The mean ε₁ first rises through zero at 0.94 eV, but with an ε₂ of 60 that is too damped to count as a plasmon. The mean ε has no plasmon up to 24 eV.", "The mean ε₂ of the transitions between bands is already over 1 at 0.3 eV, the lowest energy that is looked at, so no onset is given.", "At 633 nm, by axis, ε is −6.9 + 45i across c and 7.6 + 51i along c. Depending on the polarisation, it reflects 68% across c and 66% along c, a contrast of 2 points.", "The absorption of a small sphere of it in water has no strong, clear peak between 0.5 and 5 eV, but rises to 72 μm² per μm³ by 5 eV. The sphere's plasmon needs ε₁ near −3.5 and a small ε₂.", "From 1.74 eV to 2.09 eV, ε₁ is negative for one polarisation and positive for another, and that is the widest of several such stretches. But to count as hyperbolic it has to be larger in size than ε₂ in both, and no such range is 0.05 eV wide. Within that stretch it comes nearest at 1.95 eV, where ε is −6.7 + 45i across c and 7.8 + 51i along c."]}, "run_times": {"this_property": ["r²SCAN single point with independent-particle optics (4 atoms, 4,800 k-points, 76 bands, k·p interpolation between the k-points, spin-polarised): 3.2 min on 4 vCPUs (AMD EPYC)."]}}